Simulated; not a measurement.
{"formula": "Sr4YMg5", "space_group": "P4/mmm", "property": "magnetic moments under pressure", "method": {"name": "r²SCAN, from cells of slightly less and more volume with the shape and atoms relaxed, at 0 K", "program": "dft", "known_error": "In our tests of r²SCAN on three strongly magnetic metals, the net moment's fall with pressure was within 12% of the measured one in two of them, but three times too small in YFe₂, and in 29 crystals whose d ln m/d ln V was 1 or more, another meta-GGA found no magnetic order in half, and typically differed by a factor of two in the rest."}, "caution": "The crystal's structure or ground state is in some doubt; see the notes after the results.", "values": {"log_moment_slope_with_log_volume": null, "hydrostatic_bulk_modulus_GPa": 23.8}, "structure": {"cell": {"a": 4.067, "c": 21.039}, "sites": [["Sr", "2g", 0, 0, 0.1874], ["Sr", "2g", 0, 0, 0.3961], ["Y", "1a", 0, 0, 0], ["Mg", "1d", 0.5, 0.5, 0.5], ["Mg", "2h", 0.5, 0.5, 0.0808], ["Mg", "2h", 0.5, 0.5, 0.2924]], "relaxed_in": "r²SCAN", "starting_structure": "a calculated one from the Alexandria database"}, "ground_state": {"method": "r²SCAN", "program": "dft", "energy_above_hull_meV_per_atom": 41, "magnetic_order": "ferromagnetic", "kind_of_order_is_decided_in_this_method": false}, "notes_on_the_results": {"notes": ["With 2% less and more volume (steps of 0.02 in ln V), and the shape and atoms relaxed, in the same magnetic order, the pressure changes by +0.49 and −0.46 GPa, which is a bulk modulus of 23.8 GPa. Each 1% of volume changes a by 0.33% and c by 0.34%.", "The moments are too weak for a slope, at 0.041 μB per atom. From the squeezed cell to the stretched one, the integral of the spin density's size is 0.042, 0.041 and 0.041 μB per atom.", "The remaining notes are on the crystal's structure and ground state.", "The magnetic order is undecided, since a rougher run with opposed spins, which are slight within the atomic spheres, ended near or below parallel spins and wasn't followed up. DFT often gives a metal weak moments that the real one lacks, so this one's may not be real."]}, "run_times": {"this_property": ["r²SCAN relaxation in a fixed cell, 5 runs (10 atoms, 288 k-points, spin-polarised): from 18 s (1 step) to 42 s (3 steps) on 16 vCPUs (AMD EPYC), summing to 2.6 min."]}}